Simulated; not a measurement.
{"formula": "YVO3", "space_group": "P6_3cm", "property": "magnetic ground state among collinear orders", "method": {"name": "r²SCAN+U (U = 1 eV on V)", "program": "dft", "known_error": "On oxides and halides with a U in our tests, it told rightly whether a magnet has a net moment or is an antiferromagnet in 158 of 184, missed measured ordered moments by 0.3 μB on average, and gave an order to 10 of 11 that really have none. Its competing phases and elements may have used any of our builds. Put on one zero, their energies agreed within 0.13 meV per atom in nine of ten, but about one magnetic run in fifty ended in another state."}, "notes": ["The moments are spins alone, and a site's is that within a sphere whose radius is about 0.4 of its atom's shortest bond.", "In our tests on oxides, the gap in r²SCAN with a U missed measured ones by 0.5 eV on average, and was about as often too wide as too narrow.", "The nearest spins form triangles, whose three spins can't all be opposed. So a non-collinear order, which this search leaves out, may be lower."], "caution": "Some of these results are doubtful; see the notes after them.", "values": {"magnetic_order": "antiferromagnetic", "kind_of_order_is_decided_in_this_method": false, "net_moment_μB_per_formula_unit": 0.0, "site_moments_μB": {"V": [1.44, -1.44, 1.39, -1.39]}, "list_of_orders": [{"order": "the ground state's order (spins opposed in 2/3 of the V–V pairs at 3.48 Å, none at 6.06 Å, 5/9 at 6.30 Å, 2/3 at 7.20 Å and 1/3 at 7.22 Å)", "energy_meV_per_magnetic_atom": -6.0}, {"order": "spins opposed in 2/3 of the V–V pairs at 3.48 Å, none at 6.06 Å, 5/9 at 6.30 Å, 1/3 at 7.20 Å and all at 7.22 Å", "energy_meV_per_magnetic_atom": -6.0}, {"order": "spins opposed in 2/3 of the V–V pairs at 3.48 Å, none at 6.06 Å, 4/9 at 6.30 Å, 2/3 at 7.20 Å and none at 7.22 Å", "energy_meV_per_magnetic_atom": -5.9}, {"order": "spins opposed in 2/3 of the V–V pairs at 3.48 Å, none at 6.06 Å, 4/9 at 6.30 Å, 1/3 at 7.20 Å and 2/3 at 7.22 Å", "energy_meV_per_magnetic_atom": -5.9}, {"order": "parallel spins", "energy_meV_per_magnetic_atom": 0}]}, "structure": {"cell": {"a": 6.054, "c": 11.922}, "sites": [["Y", "2a", 0, 0, 0], ["Y", "4b", "1/3", "2/3", 0.0455], ["V", "6c", 0.3353, 0, 0.2768], ["O", "2a", 0, 0, 0.2927], ["O", "4b", "1/3", "2/3", 0.2497], ["O", "6c", 0.3048, 0, 0.1071], ["O", "6c", 0.3624, 0, 0.4343]], "relaxed_in": "r²SCAN+U (U = 1 eV on V)", "starting_structure": "a calculated one from the Alexandria database"}, "ground_state": {"method": "r²SCAN+U", "program": "dft", "energy_above_hull_meV_per_atom": 112}, "notes_on_the_results": {"notes": ["By their coarse meshes of k-points, the list's energies can be several meV off.", "The crystal lies 112 meV per atom above another structure of this formula, a measured one (COD 1531189) in space group Pnma.", "The magnetic order is undecided, since the lowest states are too close to rank with confidence. One of them has a net moment of 0.7 μB per formula unit, and the values are for another. Spins are opposed in 2/3 of the V–V pairs at 3.48 Å and in 2/3 at 3.52 Å.", "This is the lowest state found from 14 collinear starts. The list's distances and energies, per V, are from rougher runs with fewer k-points, on the structure relaxed from parallel spins. With the two compared states relaxed and with the full k-points, this state lies 7.2 meV per V below parallel spins. The gap depends on the order: in r²SCAN+U and on the same k-points, another state, with a net moment of 0.7 μB per formula unit, has a gap that is 0.09 eV narrower. The list leaves out further states, from −3.9 up.", "In its magnetic order, a distortion shifts atoms by up to 0.02 Å, which is averaged out in the structure that is given.", "The electrons with a U may settle in several states, and this is the lowest that a search found in this cell."]}}